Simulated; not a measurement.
{"formula": "Y2MgSi2", "space_group": "P4/mbm", "property": "electric field gradients and quadrupole couplings", "method": {"name": "r²SCAN", "program": "dft", "known_error": "In our tests on 74 crystals, 83 quadrupole couplings of various elements lay typically 10% from the measured ones, and within 25% four times in five, though small ones can be far off."}, "notes": ["The gradients are for atoms at rest. Vzz is the tensor's principal value of largest size. A coupling is the size of eQVzz/h, for the isotope's tabulated quadrupole moment Q (Stone, IAEA, INDC(NDS)-0833, 2021)."], "caution": "Some of these results are doubtful; see the notes after them.", "values": {"sites": {"Y": {"Vzz_1e21_V_per_m2": 3.29, "asymmetry": 0.97}, "Mg": {"Vzz_1e21_V_per_m2": -0.3, "asymmetry": 0.0, "Vzz_axis": "along c", "isotope": "25Mg", "quadrupole_coupling_size_MHz": 1.44, "highest_NQR_line_MHz": 0.433}, "Si": {"Vzz_1e21_V_per_m2": -2.67, "asymmetry": 0.8}}}, "structure": {"cell": {"a": 7.182, "c": 4.22}, "sites": [["Y", "4g", 0.1788, 0.6788, 0], ["Mg", "2b", 0, 0, 0.5], ["Si", "4h", 0.3826, 0.8826, 0.5]], "relaxed_in": "r²SCAN", "starting_structure": "a calculated one from the Materials Project"}, "ground_state": {"method": "r²SCAN", "program": "dft", "energy_above_hull_meV_per_atom": 0, "magnetic_order": "none"}, "notes_on_the_results": {"notes": ["At Y and Si, a coarser mesh of k-points may change the gradient by up to a quarter, or by 0.04 × 10²¹ V/m² where it is small.", "Where the asymmetry is near 1, Vzz's sign and axis say little."]}, "run_times": {"this_property": ["r²SCAN single point with electric field gradients, 2 runs (10 atoms): 7 s (882 k-points) and 10 s (1,792 k-points) on 16 vCPUs (AMD EPYC)."]}}